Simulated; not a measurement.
{"material": "amorphous Al₀.₇La₀.₃O₁.₅ on GaN", "family": "amorphous insulators on GaN and silicon carbide", "design": {"channel": "GaN", "host": "Al", "guest": "La", "share": 0.3, "nitrogen": 0}, "what": "one periodic stack of amorphous Al₀.₇La₀.₃O₁.₅ and GaN(0001), with two interfaces", "formula": "Al32Ga120La14H18N120O78", "method": "Quenched from the melt with the learned potential PET-MAD, and partly relaxed in r²SCAN with the channel's inner planes held. The barriers use this stack's line-up, HSE06 edges for the channel, and dielectric-dependent PBE0 edges for the vibrating glass. The channel is two mirrored halves, whose backs are capped with hydrogen and face each other across a gap.", "check_against_measurements": {"summary": "Barriers for holes were compared with 18 photoemission values from three groups, mostly of simple oxides on GaN. A change of insulator within one group's values was 0.63 eV off, against 1.03 eV for predicting no change, but among the metal oxides alone it was hardly better than predicting no change. Barriers for electrons failed the same check (1.6 eV off, no better than no change), and oxynitrides, the interface's own dipole and the other properties are unchecked.", "properties": {"barrier for holes": {"bar": "missed, with an error in a change of 0.63 eV, where 0.5 was allowed and predicting no change gives 1.03", "least_change_taken_as_resolved": "0.65 eV"}}, "failed": {"barrier for electrons": "an error in a change of 1.63 eV, against a bar of 0.50 and 1.60 for predicting no change"}}, "known_limit": "Against 12 measured cases on GaN and SiC, ten of this method's conduction edges were within about 0.8 eV, as often high as low. MgO's was about 3 eV too low, and that of an oxide of Al and Ti 1.5 eV too high. So a change in the barrier for electrons between insulators was no better than predicting none.", "caveats": ["By our own rule, a cell is partly crystallised if its cations' strongest Bragg peak is over half a perfect crystal's. Glassy ones have 0.15 to 0.4 of it, and some lie between.", "The hybrid's gaps of these glasses can miss those of real films by about 2 eV either way. Silica's is 9.9 eV against a measured 8.9 (Afanas'ev and Stesmans, 2000), and MgO's barriers on GaN are 2.3 eV for holes and 0.1 for electrons, against a measured 1.2 and 2.8 (Supardan and colleagues, 2019)."], "against_photoemission": "This very pair wasn't compared. In the check's Al₂O₃ on GaN, the insulator's conduction edge over the channel's valence edge is 0.13 eV above the median of 3 series of measurements (whose values span 0.8 eV), and the barrier for holes is within 0.1 eV of the median of 2 series of measurements (whose values span 0.8 eV). This design may miss by another amount.", "quench_ps": 13.8, "partly_crystallised": false, "strongest_bragg_peak_of_the_cations": 0.205, "barriers_ev": {"electrons": 2.136, "holes": 1.195}, "r2scan_gap_at_one_k_point_ev": 2.132, "largest_force_left_ev_angstrom": 0.126, "structure_from_learned_potential": {"lattice_angstrom": [[9.567, 5.524, 0.0], [-9.567, 5.524, 0.0], [0.0, 0.0, 45.711]], "sites_fractional": [["Ga", 0.999, 0.4923, 0.6105], ["Ga", 0.1693, 0.8314, 0.6102], ["Ga", 0.0012, 0.0019, 0.6145], ["Ga", 0.172, 0.3309, 0.6125], ["Ga", 0.3377, 0.6597, 0.6156], ["Ga", 0.3295, 0.1615, 0.6134], ["Ga", 0.5069, 0.502, 0.6129], ["Ga", 0.6699, 0.8347, 0.6141], ["Ga", 0.4967, 0.0035, 0.6147], ["Ga", 0.6675, 0.329, 0.6131], ["Ga", 0.8365, 0.6676, 0.6113], ["Ga", 0.8329, 0.1604, 0.6147], ["N", 0.1697, 0.6608, 0.6001], ["N", 0.3323, 0.9984, 0.5981], ["N", 0.1667, 0.1637, 0.5984], ["N", 0.3386, 0.4978, 0.5989], ["N", 0.4992, 0.8345, 0.6018], ["N", 0.5003, 0.3292, 0.6008], ["N", 0.6719, 0.6711, 0.5986], ["N", 0.8336, 0.9986, 0.5997], ["N", 0.6681, 0.1646, 0.6001], ["N", 0.8322, 0.497, 0.5987], ["N", 0.0019, 0.8344, 0.5994], ["N", 0.0002, 0.3263, 0.5998], ["Ga", 0.1681, 0.6658, 0.5567], ["Ga", 0.334, 0.0006, 0.5562], ["Ga", 0.1665, 0.1659, 0.5566], ["Ga", 0.334, 0.4999, 0.5567], ["Ga", 0.4997, 0.8336, 0.558], ["Ga", 0.4996, 0.3325, 0.5572], ["Ga", 0.6671, 0.6678, 0.5564], ["Ga", 0.8334, 0.9998, 0.5571], ["Ga", 0.6669, 0.166, 0.5571], ["Ga", 0.8326, 0.4994, 0.5562], ["Ga", 0.0001, 0.8344, 0.5566], ["Ga", 0.9998, 0.3311, 0.5568], ["N", 0.0, 0.5, 0.543], ["N", 0.1667, 0.8333, 0.543], ["N", 0.0, 0.0, 0.543], ["N", 0.1667, 0.3333, 0.543], ["N", 0.3333, 0.6667, 0.543], ["N", 0.3333, 0.1667, 0.543], ["N", 0.5, 0.5, 0.543], ["N", 0.6667, 0.8333, 0.543], ["N", 0.5, 0.0, 0.543], ["N", 0.6667, 0.3333, 0.543], ["N", 0.8333, 0.6667, 0.543], ["N", 0.8333, 0.1667, 0.543], ["Ga", 0.0, 0.5, 0.5002], ["Ga", 0.1667, 0.8333, 0.5002], ["Ga", 0.0, 0.0, 0.5002], ["Ga", 0.1667, 0.3333, 0.5002], ["Ga", 0.3333, 0.6667, 0.5002], ["Ga", 0.3333, 0.1667, 0.5002], ["Ga", 0.5, 0.5, 0.5002], ["Ga", 0.6667, 0.8333, 0.5002], ["Ga", 0.5, 0.0, 0.5002], ["Ga", 0.6667, 0.3333, 0.5002], ["Ga", 0.8333, 0.6667, 0.5002], ["Ga", 0.8333, 0.1667, 0.5002], ["N", 0.1667, 0.6667, 0.4862], ["N", 0.3333, 1.0, 0.4862], ["N", 0.1667, 0.1667, 0.4862], ["N", 0.3333, 0.5, 0.4862], ["N", 0.5, 0.8333, 0.4862], ["N", 0.5, 0.3333, 0.4862], ["N", 0.6667, 0.6667, 0.4862], ["N", 0.8333, 1.0, 0.4862], ["N", 0.6667, 0.1667, 0.4862], ["N", 0.8333, 0.5, 0.4862], ["N", 0.0, 0.8333, 0.4862], ["N", 1.0, 0.3333, 0.4862], ["Ga", 0.1667, 0.6667, 0.4434], ["Ga", 0.3333, 1.0, 0.4434], ["Ga", 0.1667, 0.1667, 0.4434], ["Ga", 0.3333, 0.5, 0.4434], ["Ga", 0.5, 0.8333, 0.4434], ["Ga", 0.5, 0.3333, 0.4434], ["Ga", 0.6667, 0.6667, 0.4434], ["Ga", 0.8333, 1.0, 0.4434], ["Ga", 0.6667, 0.1667, 0.4434], ["Ga", 0.8333, 0.5, 0.4434], ["Ga", 0.0, 0.8333, 0.4434], ["Ga", 1.0, 0.3333, 0.4434], ["N", 0.0, 0.5, 0.4293], ["N", 0.1667, 0.8333, 0.4293], ["N", 0.0, 0.0, 0.4293], ["N", 0.1667, 0.3333, 0.4293], ["N", 0.3333, 0.6667, 0.4293], ["N", 0.3333, 0.1667, 0.4293], ["N", 0.5, 0.5, 0.4293], ["N", 0.6667, 0.8333, 0.4293], ["N", 0.5, 0.0, 0.4293], ["N", 0.6667, 0.3333, 0.4293], ["N", 0.8333, 0.6667, 0.4293], ["N", 0.8333, 0.1667, 0.4293], ["Ga", 0.0, 0.5, 0.3865], ["Ga", 0.1667, 0.8333, 0.3865], ["Ga", 0.0, 0.0, 0.3865], ["Ga", 0.1667, 0.3333, 0.3865], ["Ga", 0.3333, 0.6667, 0.3865], ["Ga", 0.3333, 0.1667, 0.3865], ["Ga", 0.5, 0.5, 0.3865], ["Ga", 0.6667, 0.8333, 0.3865], ["Ga", 0.5, 0.0, 0.3865], ["Ga", 0.6667, 0.3333, 0.3865], ["Ga", 0.8333, 0.6667, 0.3865], ["Ga", 0.8333, 0.1667, 0.3865], ["N", 0.1667, 0.6667, 0.3725], ["N", 0.3333, 1.0, 0.3725], ["N", 0.1667, 0.1667, 0.3725], ["N", 0.3333, 0.5, 0.3725], ["N", 0.5, 0.8333, 0.3725], ["N", 0.5, 0.3333, 0.3725], ["N", 0.6667, 0.6667, 0.3725], ["N", 0.8333, 1.0, 0.3725], ["N", 0.6667, 0.1667, 0.3725], ["N", 0.8333, 0.5, 0.3725], ["N", 0.0, 0.8333, 0.3725], ["N", 1.0, 0.3333, 0.3725], ["H", 0.3333, 1.0, 0.3502], ["H", 0.1667, 0.1667, 0.3502], ["H", 0.3333, 0.5, 0.3502], ["H", 0.5, 0.8333, 0.3502], ["H", 0.6667, 0.6667, 0.3502], ["H", 0.6667, 0.1667, 0.3502], ["H", 0.8333, 0.5, 0.3502], ["H", 0.0, 0.8333, 0.3502], ["H", 1.0, 0.3333, 0.3502], ["Ga", 0.0019, 0.5022, 0.9985], ["Ga", 0.1635, 0.8332, 0.0014], ["Ga", 0.0014, 0.0057, 0.0019], ["Ga", 0.1716, 0.3482, 0.0008], ["Ga", 0.3352, 0.6721, 0.002], ["Ga", 0.3366, 0.1666, 0.0003], ["Ga", 0.5014, 0.4964, 0.0018], ["Ga", 0.6686, 0.8341, 0.0019], ["Ga", 0.5061, 0.0016, 0.9998], ["Ga", 0.6694, 0.3368, 0.9969], ["Ga", 0.8309, 0.6692, 0.0023], ["Ga", 0.8385, 0.1706, 0.9943], ["N", 0.1654, 0.6674, 0.0145], ["N", 0.3352, 0.9983, 0.0136], ["N", 0.1709, 0.175, 0.0129], ["N", 0.3401, 0.5072, 0.0149], ["N", 0.5029, 0.8359, 0.0151], ["N", 0.5031, 0.331, 0.0146], ["N", 0.6652, 0.6664, 0.0155], ["N", 0.8335, 0.005, 0.0132], ["N", 0.6729, 0.1717, 0.0115], ["N", 0.835, 0.5023, 0.0126], ["N", 0.9985, 0.8367, 0.0153], ["N", 0.998, 0.3349, 0.0133], ["Ga", 0.1658, 0.6661, 0.0571], ["Ga", 0.3342, 0.9998, 0.0566], ["Ga", 0.1679, 0.1683, 0.0565], ["Ga", 0.3344, 0.5009, 0.0574], ["Ga", 0.5003, 0.8339, 0.0574], ["Ga", 0.5012, 0.3327, 0.0569], ["Ga", 0.6663, 0.6666, 0.0577], ["Ga", 0.8332, 0.0018, 0.0564], ["Ga", 0.6686, 0.168, 0.0553], ["Ga", 0.8333, 0.4993, 0.0562], ["Ga", 0.9999, 0.8337, 0.0576], ["Ga", 0.9985, 0.3327, 0.0561], ["N", 0.0, 0.5, 0.0708], ["N", 0.1667, 0.8333, 0.0708], ["N", 0.0, 0.0, 0.0708], ["N", 0.1667, 0.3333, 0.0708], ["N", 0.3333, 0.6667, 0.0708], ["N", 0.3333, 0.1667, 0.0708], ["N", 0.5, 0.5, 0.0708], ["N", 0.6667, 0.8333, 0.0708], ["N", 0.5, 0.0, 0.0708], ["N", 0.6667, 0.3333, 0.0708], ["N", 0.8333, 0.6667, 0.0708], ["N", 0.8333, 0.1667, 0.0708], ["Ga", 0.0, 0.5, 0.1136], ["Ga", 0.1667, 0.8333, 0.1136], ["Ga", 0.0, 0.0, 0.1136], ["Ga", 0.1667, 0.3333, 0.1136], ["Ga", 0.3333, 0.6667, 0.1136], ["Ga", 0.3333, 0.1667, 0.1136], ["Ga", 0.5, 0.5, 0.1136], ["Ga", 0.6667, 0.8333, 0.1136], ["Ga", 0.5, 0.0, 0.1136], ["Ga", 0.6667, 0.3333, 0.1136], ["Ga", 0.8333, 0.6667, 0.1136], ["Ga", 0.8333, 0.1667, 0.1136], ["N", 0.1667, 0.6667, 0.1276], ["N", 0.3333, 1.0, 0.1276], ["N", 0.1667, 0.1667, 0.1276], ["N", 0.3333, 0.5, 0.1276], ["N", 0.5, 0.8333, 0.1276], ["N", 0.5, 0.3333, 0.1276], ["N", 0.6667, 0.6667, 0.1276], ["N", 0.8333, 1.0, 0.1276], ["N", 0.6667, 0.1667, 0.1276], ["N", 0.8333, 0.5, 0.1276], ["N", 0.0, 0.8333, 0.1276], ["N", 1.0, 0.3333, 0.1276], ["Ga", 0.1667, 0.6667, 0.1705], ["Ga", 0.3333, 1.0, 0.1705], ["Ga", 0.1667, 0.1667, 0.1705], ["Ga", 0.3333, 0.5, 0.1705], ["Ga", 0.5, 0.8333, 0.1705], ["Ga", 0.5, 0.3333, 0.1705], ["Ga", 0.6667, 0.6667, 0.1705], ["Ga", 0.8333, 1.0, 0.1705], ["Ga", 0.6667, 0.1667, 0.1705], ["Ga", 0.8333, 0.5, 0.1705], ["Ga", 0.0, 0.8333, 0.1705], ["Ga", 1.0, 0.3333, 0.1705], ["N", 0.0, 0.5, 0.1845], ["N", 0.1667, 0.8333, 0.1845], ["N", 0.0, 0.0, 0.1845], ["N", 0.1667, 0.3333, 0.1845], ["N", 0.3333, 0.6667, 0.1845], ["N", 0.3333, 0.1667, 0.1845], ["N", 0.5, 0.5, 0.1845], ["N", 0.6667, 0.8333, 0.1845], ["N", 0.5, 0.0, 0.1845], ["N", 0.6667, 0.3333, 0.1845], ["N", 0.8333, 0.6667, 0.1845], ["N", 0.8333, 0.1667, 0.1845], ["Ga", 0.0, 0.5, 0.2273], ["Ga", 0.1667, 0.8333, 0.2273], ["Ga", 0.0, 0.0, 0.2273], ["Ga", 0.1667, 0.3333, 0.2273], ["Ga", 0.3333, 0.6667, 0.2273], ["Ga", 0.3333, 0.1667, 0.2273], ["Ga", 0.5, 0.5, 0.2273], ["Ga", 0.6667, 0.8333, 0.2273], ["Ga", 0.5, 0.0, 0.2273], ["Ga", 0.6667, 0.3333, 0.2273], ["Ga", 0.8333, 0.6667, 0.2273], ["Ga", 0.8333, 0.1667, 0.2273], ["N", 0.1667, 0.6667, 0.2413], ["N", 0.3333, 1.0, 0.2413], ["N", 0.1667, 0.1667, 0.2413], ["N", 0.3333, 0.5, 0.2413], ["N", 0.5, 0.8333, 0.2413], ["N", 0.5, 0.3333, 0.2413], ["N", 0.6667, 0.6667, 0.2413], ["N", 0.8333, 1.0, 0.2413], ["N", 0.6667, 0.1667, 0.2413], ["N", 0.8333, 0.5, 0.2413], ["N", 0.0, 0.8333, 0.2413], ["N", 1.0, 0.3333, 0.2413], ["H", 0.3333, 1.0, 0.2636], ["H", 0.1667, 0.1667, 0.2636], ["H", 0.3333, 0.5, 0.2636], ["H", 0.5, 0.8333, 0.2636], ["H", 0.6667, 0.6667, 0.2636], ["H", 0.6667, 0.1667, 0.2636], ["H", 0.8333, 0.5, 0.2636], ["H", 0.0, 0.8333, 0.2636], ["H", 1.0, 0.3333, 0.2636], ["O", 0.6481, 0.773, 0.8606], ["O", 0.9813, 0.4838, 0.6517], ["Al", 0.5484, 0.8582, 0.8746], ["O", 0.2314, 0.0425, 0.8961], ["O", 0.6998, 0.5543, 0.7036], ["La", 0.3084, 0.5087, 0.8233], ["Al", 0.1369, 0.6197, 0.7183], ["O", 0.4412, 0.5089, 0.8719], ["O", 0.5159, 0.9301, 0.7559], ["O", 0.2662, 0.6916, 0.7915], ["Al", 0.9828, 0.8443, 0.949], ["O", 0.3774, 0.0884, 0.8314], ["O", 0.464, 0.3692, 0.8146], ["O", 0.3807, 0.7716, 0.8583], ["Al", 0.7117, 0.99, 0.6826], ["La", 0.1001, 0.2067, 0.9337], ["Al", 0.0777, 0.9025, 0.882], ["Al", 0.1529, 0.1505, 0.6719], ["O", 0.6819, 0.5999, 0.9115], ["O", 0.8092, 0.1604, 0.6557], ["O", 0.8616, 0.6505, 0.6529], ["O", 0.6429, 0.7998, 0.9617], ["O", 0.6397, 0.0359, 0.8649], ["O", 0.9744, 0.8091, 0.9117], ["O", 0.0431, 0.5237, 0.7488], ["O", 0.6813, 0.924, 0.8071], ["Al", 0.265, 0.9733, 0.6722], ["O", 0.2034, 0.2683, 0.703], ["La", 0.4018, 0.2574, 0.87], ["O", 0.1898, 0.3188, 0.6519], ["La", 0.5634, 0.0381, 0.8191], ["O", 0.7298, 0.515, 0.7819], ["La", 0.7104, 0.3255, 0.7483], ["O", 0.5032, 0.1895, 0.774], ["Al", 0.4715, 0.9086, 0.7173], ["O", 0.1639, 0.8142, 0.6513], ["La", 0.7707, 0.9526, 0.7599], ["O", 0.8624, 0.1755, 0.9537], ["O", 0.8523, 0.3399, 0.7073], ["La", 0.0323, 0.3002, 0.7325], ["O", 0.0296, 0.9872, 0.8554], ["Al", 0.0436, 0.3952, 0.8844], ["O", 0.1305, 0.8382, 0.9616], ["La", 0.8653, 0.4937, 0.8392], ["Al", 0.6971, 0.5085, 0.6674], ["Al", 0.4925, 0.3141, 0.9413], ["O", 0.3005, 0.757, 0.7284], ["O", 0.2167, 0.2824, 0.847], ["O", 0.8376, 0.9995, 0.7075], ["O", 0.1578, 0.4933, 0.6992], ["O", 0.8553, 0.7847, 0.7483], ["Al", 0.8563, 0.6936, 0.7797], ["O", 0.6708, 0.3495, 0.9557], ["O", 0.3593, 0.6211, 0.6542], ["La", 0.9054, 0.8301, 0.6999], ["Al", 0.8914, 0.2599, 0.8039], ["O", 0.5272, 0.896, 0.9111], ["O", 0.4646, 0.0433, 0.6522], ["O", 0.9984, 0.0186, 0.6539], ["O", 0.0367, 0.6814, 0.7008], ["Al", 0.2104, 0.7004, 0.8734], ["O", 0.9919, 0.2143, 0.8835], ["O", 0.4803, 0.6474, 0.9243], ["O", 0.556, 0.6358, 0.8023], ["O", 0.1819, 0.3992, 0.9619], ["Al", 0.1817, 0.5638, 0.9412], ["La", 0.2846, 0.1143, 0.7391], ["Al", 0.5188, 0.6856, 0.6741], ["Al", 0.6268, 0.6119, 0.876], ["O", 0.2269, 0.1353, 0.7913], ["O", 0.5292, 0.4825, 0.962], ["O", 0.4876, 0.4219, 0.7521], ["O", 0.5709, 0.5372, 0.6508], ["O", 0.1121, 0.783, 0.8609], ["O", 0.3759, 0.9986, 0.7031], ["La", 0.1305, 0.9059, 0.8145], ["Al", 0.3676, 0.4918, 0.907], ["O", 0.8487, 0.7979, 0.8082], ["O", 0.9769, 0.167, 0.8169], ["O", 0.329, 0.6972, 0.9613], ["O", 0.1885, 0.4548, 0.9097], ["O", 0.0186, 0.5235, 0.9578], ["La", 0.8639, 0.5458, 0.9248], ["Al", 0.3351, 0.8243, 0.7649], ["O", 0.1215, 0.5277, 0.858], ["O", 0.2885, 0.1292, 0.653], ["O", 0.3601, 0.336, 0.9178], ["O", 0.6722, 0.8377, 0.6549], ["Al", 0.0867, 0.5836, 0.7842], ["O", 0.0198, 0.1035, 0.7583], ["Al", 0.5229, 0.4485, 0.7154], ["O", 0.6288, 0.0789, 0.701], ["Al", 0.6304, 0.6462, 0.9442], ["O", 0.5185, 0.9769, 0.96], ["O", 0.7529, 0.2607, 0.8226], ["O", 0.1452, 0.9997, 0.6961], ["Al", 0.1113, 0.2001, 0.7895], ["O", 0.1936, 0.3755, 0.781], ["O", 0.5218, 0.2146, 0.9109], ["Al", 0.8447, 0.327, 0.6702], ["Al", 0.0431, 0.1522, 0.8526], ["La", 0.7004, 0.1512, 0.9165], ["O", 0.1886, 0.69, 0.9119], ["O", 0.4388, 0.5283, 0.697], ["Al", 0.5303, 0.1482, 0.6849], ["O", 0.7039, 0.5332, 0.8565], ["O", 0.8227, 0.6956, 0.9612], ["O", 0.5516, 0.825, 0.6989], ["O", 0.9994, 0.6773, 0.7938], ["Al", 0.5582, 0.4896, 0.7869], ["Al", 0.6908, 0.7828, 0.8216], ["Al", 0.2651, 0.4424, 0.6817], ["O", 0.8278, 0.2046, 0.7679], ["Al", 0.0208, 0.6526, 0.6643], ["O", 0.3565, 0.166, 0.9603], ["Al", 0.4992, 0.8048, 0.9444], ["Al", 0.4026, 0.2021, 0.8021], ["O", 0.8854, 0.3936, 0.8921], ["La", 0.3266, 0.9611, 0.9307], ["O", 0.2518, 0.923, 0.7696], ["O", 0.0017, 0.0011, 0.9608], ["O", 0.0055, 0.4387, 0.8063], ["O", 0.5117, 0.2783, 0.7055], ["O", 0.6921, 0.3447, 0.6566]]}, "structure_after_r2scan": {"lattice_angstrom": [[9.567, 5.524, 0.0], [-9.567, 5.524, 0.0], [0.0, 0.0, 45.711]], "sites_fractional": [["Ga", 0.998, 0.4923, 0.6111], ["Ga", 0.1685, 0.8318, 0.6108], ["Ga", 0.0005, 0.0026, 0.615], ["Ga", 0.1713, 0.3314, 0.6128], ["Ga", 0.3372, 0.6602, 0.6155], ["Ga", 0.3285, 0.1617, 0.6136], ["Ga", 0.5052, 0.4991, 0.6131], ["Ga", 0.6684, 0.8339, 0.6149], ["Ga", 0.4954, 0.0037, 0.6152], ["Ga", 0.6658, 0.3285, 0.6136], ["Ga", 0.8345, 0.6668, 0.6121], ["Ga", 0.8319, 0.1599, 0.6151], ["N", 0.1685, 0.661, 0.6003], ["N", 0.331, 0.9982, 0.5983], ["N", 0.166, 0.1643, 0.5985], ["N", 0.3381, 0.4979, 0.599], ["N", 0.4988, 0.8352, 0.6019], ["N", 0.4992, 0.327, 0.6003], ["N", 0.6704, 0.6705, 0.5991], ["N", 0.8321, 0.998, 0.6], ["N", 0.6674, 0.1646, 0.6004], ["N", 0.8308, 0.4964, 0.5991], ["N", 0.0005, 0.8339, 0.5998], ["N", 0.9992, 0.3265, 0.6001], ["Ga", 0.1679, 0.6659, 0.557], ["Ga", 0.3338, 0.0006, 0.5564], ["Ga", 0.1665, 0.1661, 0.5568], ["Ga", 0.334, 0.4998, 0.5569], ["Ga", 0.4998, 0.8339, 0.5582], ["Ga", 0.4995, 0.3322, 0.5572], ["Ga", 0.6671, 0.6679, 0.5568], ["Ga", 0.8332, 0.9997, 0.5574], ["Ga", 0.6668, 0.1661, 0.5574], ["Ga", 0.8323, 0.4994, 0.5565], ["Ga", 0.9999, 0.8344, 0.5569], ["Ga", 0.9997, 0.3312, 0.5571], ["N", 0.0, 0.5, 0.543], ["N", 0.1667, 0.8333, 0.543], ["N", 0.0, 0.0, 0.543], ["N", 0.1667, 0.3333, 0.543], ["N", 0.3333, 0.6667, 0.543], ["N", 0.3333, 0.1667, 0.543], ["N", 0.5, 0.5, 0.543], ["N", 0.6667, 0.8333, 0.543], ["N", 0.5, 0.0, 0.543], ["N", 0.6667, 0.3333, 0.543], ["N", 0.8333, 0.6667, 0.543], ["N", 0.8333, 0.1667, 0.543], ["Ga", 0.0, 0.5, 0.5002], ["Ga", 0.1667, 0.8333, 0.5002], ["Ga", 0.0, 0.0, 0.5002], ["Ga", 0.1667, 0.3333, 0.5002], ["Ga", 0.3333, 0.6667, 0.5002], ["Ga", 0.3333, 0.1667, 0.5002], ["Ga", 0.5, 0.5, 0.5002], ["Ga", 0.6667, 0.8333, 0.5002], ["Ga", 0.5, 0.0, 0.5002], ["Ga", 0.6667, 0.3333, 0.5002], ["Ga", 0.8333, 0.6667, 0.5002], ["Ga", 0.8333, 0.1667, 0.5002], ["N", 0.1667, 0.6667, 0.4862], ["N", 0.3333, 1.0, 0.4862], ["N", 0.1667, 0.1667, 0.4862], ["N", 0.3333, 0.5, 0.4862], ["N", 0.5, 0.8333, 0.4862], ["N", 0.5, 0.3333, 0.4862], ["N", 0.6667, 0.6667, 0.4862], ["N", 0.8333, 1.0, 0.4862], ["N", 0.6667, 0.1667, 0.4862], ["N", 0.8333, 0.5, 0.4862], ["N", 0.0, 0.8333, 0.4862], ["N", 1.0, 0.3333, 0.4862], ["Ga", 0.1667, 0.6667, 0.4434], ["Ga", 0.3333, 1.0, 0.4434], ["Ga", 0.1667, 0.1667, 0.4434], ["Ga", 0.3333, 0.5, 0.4434], ["Ga", 0.5, 0.8333, 0.4434], ["Ga", 0.5, 0.3333, 0.4434], ["Ga", 0.6667, 0.6667, 0.4434], ["Ga", 0.8333, 1.0, 0.4434], ["Ga", 0.6667, 0.1667, 0.4434], ["Ga", 0.8333, 0.5, 0.4434], ["Ga", 0.0, 0.8333, 0.4434], ["Ga", 1.0, 0.3333, 0.4434], ["N", 0.0, 0.5, 0.4293], ["N", 0.1667, 0.8333, 0.4293], ["N", 0.0, 0.0, 0.4293], ["N", 0.1667, 0.3333, 0.4293], ["N", 0.3333, 0.6667, 0.4293], ["N", 0.3333, 0.1667, 0.4293], ["N", 0.5, 0.5, 0.4293], ["N", 0.6667, 0.8333, 0.4293], ["N", 0.5, 0.0, 0.4293], ["N", 0.6667, 0.3333, 0.4293], ["N", 0.8333, 0.6667, 0.4293], ["N", 0.8333, 0.1667, 0.4293], ["Ga", 0.0, 0.5, 0.3865], ["Ga", 0.1667, 0.8333, 0.3865], ["Ga", 0.0, 0.0, 0.3865], ["Ga", 0.1667, 0.3333, 0.3865], ["Ga", 0.3333, 0.6667, 0.3865], ["Ga", 0.3333, 0.1667, 0.3865], ["Ga", 0.5, 0.5, 0.3865], ["Ga", 0.6667, 0.8333, 0.3865], ["Ga", 0.5, 0.0, 0.3865], ["Ga", 0.6667, 0.3333, 0.3865], ["Ga", 0.8333, 0.6667, 0.3865], ["Ga", 0.8333, 0.1667, 0.3865], ["N", 0.1667, 0.6667, 0.3725], ["N", 0.3333, 1.0, 0.3725], ["N", 0.1667, 0.1667, 0.3725], ["N", 0.3333, 0.5, 0.3725], ["N", 0.5, 0.8333, 0.3725], ["N", 0.5, 0.3333, 0.3725], ["N", 0.6667, 0.6667, 0.3725], ["N", 0.8333, 1.0, 0.3725], ["N", 0.6667, 0.1667, 0.3725], ["N", 0.8333, 0.5, 0.3725], ["N", 0.0, 0.8333, 0.3725], ["N", 1.0, 0.3333, 0.3725], ["H", 0.3333, 1.0, 0.3502], ["H", 0.1667, 0.1667, 0.3502], ["H", 0.3333, 0.5, 0.3502], ["H", 0.5, 0.8333, 0.3502], ["H", 0.6667, 0.6667, 0.3502], ["H", 0.6667, 0.1667, 0.3502], ["H", 0.8333, 0.5, 0.3502], ["H", 0.0, 0.8333, 0.3502], ["H", 1.0, 0.3333, 0.3502], ["Ga", 0.0013, 0.5024, 0.9984], ["Ga", 0.163, 0.834, 0.0013], ["Ga", 0.9999, 0.0057, 0.0015], ["Ga", 0.1691, 0.3456, 0.0003], ["Ga", 0.3338, 0.6713, 0.0022], ["Ga", 0.3349, 0.1672, 0.0005], ["Ga", 0.5005, 0.497, 0.0019], ["Ga", 0.6669, 0.8341, 0.0021], ["Ga", 0.5034, 0.0008, 0.9998], ["Ga", 0.6677, 0.3368, 0.9971], ["Ga", 0.8305, 0.6699, 0.0022], ["Ga", 0.8357, 0.1699, 0.9946], ["N", 0.1645, 0.668, 0.0146], ["N", 0.334, 0.9993, 0.0138], ["N", 0.1691, 0.1741, 0.0132], ["N", 0.3379, 0.5058, 0.0148], ["N", 0.5015, 0.8358, 0.0154], ["N", 0.5021, 0.3315, 0.0148], ["N", 0.6647, 0.6667, 0.0156], ["N", 0.8323, 0.0045, 0.0134], ["N", 0.6702, 0.1711, 0.0118], ["N", 0.8342, 0.5026, 0.0127], ["N", 0.9981, 0.8374, 0.0153], ["N", 0.9968, 0.335, 0.0133], ["Ga", 0.1655, 0.6663, 0.0569], ["Ga", 0.334, 0.9999, 0.0565], ["Ga", 0.1675, 0.1683, 0.0564], ["Ga", 0.334, 0.5006, 0.0572], ["Ga", 0.5001, 0.834, 0.0573], ["Ga", 0.5011, 0.3327, 0.0569], ["Ga", 0.6663, 0.6667, 0.0576], ["Ga", 0.8331, 0.0018, 0.0563], ["Ga", 0.6683, 0.1679, 0.0552], ["Ga", 0.8333, 0.4994, 0.056], ["Ga", 0.9998, 0.8339, 0.0574], ["Ga", 0.9983, 0.3329, 0.0559], ["N", 0.0, 0.5, 0.0708], ["N", 0.1667, 0.8333, 0.0708], ["N", 0.0, 0.0, 0.0708], ["N", 0.1667, 0.3333, 0.0708], ["N", 0.3333, 0.6667, 0.0708], ["N", 0.3333, 0.1667, 0.0708], ["N", 0.5, 0.5, 0.0708], ["N", 0.6667, 0.8333, 0.0708], ["N", 0.5, 0.0, 0.0708], ["N", 0.6667, 0.3333, 0.0708], ["N", 0.8333, 0.6667, 0.0708], ["N", 0.8333, 0.1667, 0.0708], ["Ga", 0.0, 0.5, 0.1136], ["Ga", 0.1667, 0.8333, 0.1136], ["Ga", 0.0, 0.0, 0.1136], ["Ga", 0.1667, 0.3333, 0.1136], ["Ga", 0.3333, 0.6667, 0.1136], ["Ga", 0.3333, 0.1667, 0.1136], ["Ga", 0.5, 0.5, 0.1136], ["Ga", 0.6667, 0.8333, 0.1136], ["Ga", 0.5, 0.0, 0.1136], ["Ga", 0.6667, 0.3333, 0.1136], ["Ga", 0.8333, 0.6667, 0.1136], ["Ga", 0.8333, 0.1667, 0.1136], ["N", 0.1667, 0.6667, 0.1276], ["N", 0.3333, 1.0, 0.1276], ["N", 0.1667, 0.1667, 0.1276], ["N", 0.3333, 0.5, 0.1276], ["N", 0.5, 0.8333, 0.1276], ["N", 0.5, 0.3333, 0.1276], ["N", 0.6667, 0.6667, 0.1276], ["N", 0.8333, 1.0, 0.1276], ["N", 0.6667, 0.1667, 0.1276], ["N", 0.8333, 0.5, 0.1276], ["N", 0.0, 0.8333, 0.1276], ["N", 1.0, 0.3333, 0.1276], ["Ga", 0.1667, 0.6667, 0.1705], ["Ga", 0.3333, 1.0, 0.1705], ["Ga", 0.1667, 0.1667, 0.1705], ["Ga", 0.3333, 0.5, 0.1705], ["Ga", 0.5, 0.8333, 0.1705], ["Ga", 0.5, 0.3333, 0.1705], ["Ga", 0.6667, 0.6667, 0.1705], ["Ga", 0.8333, 1.0, 0.1705], ["Ga", 0.6667, 0.1667, 0.1705], ["Ga", 0.8333, 0.5, 0.1705], ["Ga", 0.0, 0.8333, 0.1705], ["Ga", 1.0, 0.3333, 0.1705], ["N", 0.0, 0.5, 0.1845], ["N", 0.1667, 0.8333, 0.1845], ["N", 0.0, 0.0, 0.1845], ["N", 0.1667, 0.3333, 0.1845], ["N", 0.3333, 0.6667, 0.1845], ["N", 0.3333, 0.1667, 0.1845], ["N", 0.5, 0.5, 0.1845], ["N", 0.6667, 0.8333, 0.1845], ["N", 0.5, 0.0, 0.1845], ["N", 0.6667, 0.3333, 0.1845], ["N", 0.8333, 0.6667, 0.1845], ["N", 0.8333, 0.1667, 0.1845], ["Ga", 0.0, 0.5, 0.2273], ["Ga", 0.1667, 0.8333, 0.2273], ["Ga", 0.0, 0.0, 0.2273], ["Ga", 0.1667, 0.3333, 0.2273], ["Ga", 0.3333, 0.6667, 0.2273], ["Ga", 0.3333, 0.1667, 0.2273], ["Ga", 0.5, 0.5, 0.2273], ["Ga", 0.6667, 0.8333, 0.2273], ["Ga", 0.5, 0.0, 0.2273], ["Ga", 0.6667, 0.3333, 0.2273], ["Ga", 0.8333, 0.6667, 0.2273], ["Ga", 0.8333, 0.1667, 0.2273], ["N", 0.1667, 0.6667, 0.2413], ["N", 0.3333, 1.0, 0.2413], ["N", 0.1667, 0.1667, 0.2413], ["N", 0.3333, 0.5, 0.2413], ["N", 0.5, 0.8333, 0.2413], ["N", 0.5, 0.3333, 0.2413], ["N", 0.6667, 0.6667, 0.2413], ["N", 0.8333, 1.0, 0.2413], ["N", 0.6667, 0.1667, 0.2413], ["N", 0.8333, 0.5, 0.2413], ["N", 0.0, 0.8333, 0.2413], ["N", 1.0, 0.3333, 0.2413], ["H", 0.3333, 1.0, 0.2636], ["H", 0.1667, 0.1667, 0.2636], ["H", 0.3333, 0.5, 0.2636], ["H", 0.5, 0.8333, 0.2636], ["H", 0.6667, 0.6667, 0.2636], ["H", 0.6667, 0.1667, 0.2636], ["H", 0.8333, 0.5, 0.2636], ["H", 0.0, 0.8333, 0.2636], ["H", 1.0, 0.3333, 0.2636], ["O", 0.6523, 0.7765, 0.8607], ["O", 0.9801, 0.4847, 0.6523], ["Al", 0.5477, 0.8573, 0.8742], ["O", 0.215, 0.0596, 0.8997], ["O", 0.7018, 0.5599, 0.7039], ["La", 0.3094, 0.5171, 0.8243], ["Al", 0.1401, 0.6278, 0.7185], ["O", 0.4436, 0.5158, 0.8716], ["O", 0.5159, 0.9413, 0.7567], ["O", 0.2677, 0.7036, 0.7923], ["Al", 0.9831, 0.8462, 0.9486], ["O", 0.3812, 0.0934, 0.8319], ["O", 0.464, 0.3733, 0.815], ["O", 0.3795, 0.7602, 0.8587], ["Al", 0.7109, 0.9985, 0.6833], ["La", 0.1142, 0.2044, 0.9317], ["Al", 0.0773, 0.9117, 0.8826], ["Al", 0.1549, 0.1558, 0.6723], ["O", 0.682, 0.6076, 0.9119], ["O", 0.8093, 0.161, 0.6562], ["O", 0.8599, 0.6488, 0.6534], ["O", 0.637, 0.7993, 0.9622], ["O", 0.6338, 0.0337, 0.8642], ["O", 0.9737, 0.8088, 0.9115], ["O", 0.048, 0.533, 0.7492], ["O", 0.6844, 0.9276, 0.8069], ["Al", 0.2658, 0.9783, 0.6727], ["O", 0.2111, 0.2775, 0.7031], ["La", 0.406, 0.2667, 0.8699], ["O", 0.1893, 0.3233, 0.6523], ["La", 0.5671, 0.0443, 0.8179], ["O", 0.7285, 0.5181, 0.7821], ["La", 0.7121, 0.3311, 0.7481], ["O", 0.5056, 0.197, 0.7744], ["Al", 0.4722, 0.9243, 0.718], ["O", 0.1636, 0.8173, 0.652], ["La", 0.7756, 0.9601, 0.7601], ["O", 0.8469, 0.1707, 0.9543], ["O", 0.8596, 0.3471, 0.7079], ["La", 0.0421, 0.3126, 0.7339], ["O", 0.0291, 0.9911, 0.8551], ["Al", 0.0403, 0.3945, 0.8848], ["O", 0.1332, 0.8445, 0.9617], ["La", 0.8647, 0.4964, 0.8391], ["Al", 0.6956, 0.5056, 0.6682], ["Al", 0.4915, 0.3163, 0.9413], ["O", 0.3016, 0.7686, 0.7286], ["O", 0.2157, 0.2913, 0.8491], ["O", 0.8338, 0.0002, 0.7079], ["O", 0.1647, 0.5037, 0.6996], ["O", 0.8562, 0.7887, 0.7489], ["Al", 0.8559, 0.6963, 0.7802], ["O", 0.6679, 0.3511, 0.9561], ["O", 0.3586, 0.626, 0.6543], ["La", 0.9044, 0.8324, 0.7002], ["Al", 0.8967, 0.2672, 0.804], ["O", 0.5294, 0.898, 0.9109], ["O", 0.4633, 0.0434, 0.6527], ["O", 0.9996, 0.0251, 0.6541], ["O", 0.0368, 0.6861, 0.7012], ["Al", 0.212, 0.7037, 0.8739], ["O", 0.9871, 0.2133, 0.8838], ["O", 0.4767, 0.6494, 0.9244], ["O", 0.5559, 0.6388, 0.8029], ["O", 0.1771, 0.3896, 0.9614], ["Al", 0.1802, 0.5659, 0.9407], ["La", 0.284, 0.1241, 0.7396], ["Al", 0.5129, 0.7004, 0.6755], ["Al", 0.6291, 0.6151, 0.876], ["O", 0.228, 0.1411, 0.7927], ["O", 0.5295, 0.4852, 0.9624], ["O", 0.4858, 0.429, 0.752], ["O", 0.5652, 0.518, 0.6505], ["O", 0.1294, 0.8029, 0.8625], ["O", 0.3781, 0.0113, 0.7036], ["La", 0.1317, 0.9098, 0.815], ["Al", 0.3669, 0.4971, 0.9062], ["O", 0.8486, 0.7977, 0.8092], ["O", 0.9796, 0.1723, 0.8169], ["O", 0.3263, 0.6918, 0.9619], ["O", 0.1873, 0.456, 0.9097], ["O", 0.0181, 0.5254, 0.9578], ["La", 0.8553, 0.5425, 0.925], ["Al", 0.3343, 0.8333, 0.765], ["O", 0.114, 0.5313, 0.8592], ["O", 0.29, 0.1336, 0.6533], ["O", 0.368, 0.3462, 0.9176], ["O", 0.6684, 0.838, 0.6558], ["Al", 0.0892, 0.5909, 0.7847], ["O", 0.0266, 0.1105, 0.7581], ["Al", 0.524, 0.4569, 0.7154], ["O", 0.6314, 0.0925, 0.7016], ["Al", 0.6251, 0.6484, 0.9441], ["O", 0.5063, 0.9719, 0.9601], ["O", 0.7586, 0.2656, 0.8233], ["O", 0.145, 0.0054, 0.6963], ["Al", 0.1136, 0.2054, 0.7896], ["O", 0.1928, 0.3799, 0.7807], ["O", 0.5181, 0.2139, 0.9112], ["Al", 0.8462, 0.3273, 0.6711], ["Al", 0.0427, 0.1564, 0.8528], ["La", 0.7034, 0.151, 0.9154], ["O", 0.1958, 0.6965, 0.9125], ["O", 0.4438, 0.542, 0.6972], ["Al", 0.5332, 0.1602, 0.6842], ["O", 0.7001, 0.5238, 0.8593], ["O", 0.8245, 0.6989, 0.9616], ["O", 0.5477, 0.8395, 0.6991], ["O", 0.9986, 0.6802, 0.7946], ["Al", 0.5567, 0.4929, 0.787], ["Al", 0.6918, 0.7864, 0.8216], ["Al", 0.2687, 0.4492, 0.6816], ["O", 0.8312, 0.2116, 0.7682], ["Al", 0.0206, 0.6543, 0.6649], ["O", 0.3531, 0.1708, 0.9604], ["Al", 0.494, 0.8051, 0.9442], ["Al", 0.4039, 0.206, 0.8026], ["O", 0.8831, 0.3927, 0.8932], ["La", 0.3247, 0.9666, 0.9296], ["O", 0.2507, 0.9314, 0.7697], ["O", 0.0019, 0.0032, 0.9607], ["O", 0.0114, 0.4454, 0.8067], ["O", 0.5141, 0.2883, 0.7054], ["O", 0.6899, 0.3392, 0.6579]]}, "definitions": "The barrier for holes is the channel's valence edge less the insulator's, and that for electrons is the insulator's conduction edge less the channel's. By our own rule, the glass's valence edge passes over one filled level for every 20 anions, which in oxides usually puts it 0.2 to 0.7 eV under the highest, and with nitrogen can put it further. Its conduction edge passes over up to as many empty levels that are spread over fewer than ten atoms.", "run_times": ["r²SCAN and HSE06 on the channel's crystal (4 atoms): 11 s on 16 vCPUs (Intel Xeon).", "melt, quench and vibrations of the glass with PET-MAD, 6 runs (110 atoms): 1,191 to 2,491 s each on 4 vCPUs (AMD EPYC, Intel Xeon).", "r²SCAN relaxation of the glass in the DFT code, 6 runs (110 atoms): 117 to 290 s each on 16 vCPUs (AMD EPYC).", "levels of the glass in the DFT code, once with HSE06 and twice with dielectric-dependent PBE0, 6 runs (110 atoms): 220 to 383 s each on 16 vCPUs (AMD EPYC, Intel Xeon).", "melt and quench of the insulator on the channel with PET-MAD, 10 runs (292 atoms): 901 to 1,461 s each on 16 vCPUs (AMD EPYC, Intel Xeon).", "r²SCAN relaxation of the stack in the DFT code, 10 runs (382 atoms): 425 to 1,135 s each on 16 vCPUs (AMD EPYC, Intel Xeon)."]}